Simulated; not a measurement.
{"formula": "ScZr5Ru6", "space_group": "Cmmm", "property": "plasma frequency and Fermi velocity", "method": {"name": "r²SCAN", "program": "The DFT code and BoltzTraP2 26.3.1", "known_error": "In our tests on 28 metals, its plasma frequencies missed the measured ones by 13% in the median and were mostly too high, most of all in the magnets Fe and FeSn, at 1.7 and 2.6 times the measured."}, "notes": ["BoltzTraP2 interpolated the bands from 1134 irreducible k-points. The sums over the Fermi surface are at 300 K, without spin–orbit coupling. The plasma frequency is Drude's, unscreened. All electrons are taken to have one mean free path λ, which isn't calculated. Correlations that make electrons heavier are left out."], "structure": {"cell": {"a": 4.597, "b": 13.787, "c": 6.497}, "sites": [["Sc", "2a", 0, 0, 0], ["Zr", "2d", 0, 0, 0.5], ["Zr", "4i", 0, 0.3353, 0], ["Zr", "4j", 0, 0.3337, 0.5], ["Ru", "4l", 0, 0.5, 0.2519], ["Ru", "8n", 0, 0.1675, 0.2503]], "relaxed_in": "r²SCAN", "starting_structure": "a calculated one from the Alexandria database"}, "values": {"plasma_frequency_eV": 4.74, "rms_fermi_velocity_1e5_m_per_s": 7.73, "resistivity_times_mean_free_path_1e-16_ohm_m2": 17.5, "lowest_plasma_frequency_eV": 4.71, "highest_plasma_frequency_eV": 4.78, "resistivity_times_mean_free_path_along_best_axis_1e-16_ohm_m2": 17.3, "resistivity_times_mean_free_path_along_worst_axis_1e-16_ohm_m2": 17.9}, "ground_state": {"method": "r²SCAN", "program": "dft", "energy_above_hull_meV_per_atom": 0, "magnetic_order": "none"}, "notes_on_the_results": {"notes": ["The plasma frequency is 4.78 eV along c, 4.72 along a and 4.71 along b, with a root mean square of 4.74. On their own k-mesh, these sums have 0.25 states per eV and atom at the Fermi level.", "The resistivity times λ is 17.3 × 10⁻¹⁶ Ω m² along c, 17.4 along b and 17.9 along a, with a harmonic mean of 17.5."]}, "run_times": {"this_property": ["r²SCAN single point with band energies, 8 runs (12 atoms, 216 k-points): from 10 s (bands at 72 k-points) to 34 s (bands at 567 k-points) on 16 vCPUs, summing to 2.9 min.", "BoltzTraP2, band interpolation and Boltzmann transport, 4 runs (12 atoms, 6 bands): from 7 s (72 irreducible k-points) to 18 s (1,134 irreducible k-points) on 4 vCPUs (AMD EPYC), summing to 42 s.", "Together these used 48 vCPU-minutes."]}}